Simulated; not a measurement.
{"formula": "YCrWO6", "space_group": "P-31c", "property": "magnetic ordering temperature, exchange couplings and magnons", "method": {"name": "r²SCAN+U (U = 1 eV on Cr and 3 eV on W) fit to collinear orders' energies, with a classical Monte Carlo", "program": "The DFT code and UppASD 6.0.2", "known_error": "On oxides and fluorides with a U it was mostly too low, and came within a quarter of the measured ordering temperature for 7 of 9 in our first test but only 1 of 11 in a second, where it gave 0.1 to 2 times the measured one, and it was far too high for a ferromagnetic iodide."}, "notes": ["These values belong to the calculated collinear order, which may well not be the real one, and another order would have others.", "The couplings are from the energies of collinear orders, with the relaxed crystal held. 10 runs were made, in cells of up to 36 atoms. The k-meshes have 24 to 48 points.", "The model leaves out anisotropy, which can hold a collinear order against a small gain.", "The Curie–Weiss temperature is much rougher than an ordering temperature, and can have the wrong sign where couplings compete.", "A coupling's neighbours are the number of such pairs that an atom of its first site has, on average.", "With the same couplings, quantum spins S would have mean-field and Curie–Weiss temperatures (S + 1)/S times as large as these classical ones.", "With a U the couplings and magnons may still be too strong. Classical spins order too low, which can hide that in the temperature.", "The values leave out spin–orbit coupling.", "The remaining notes are on the crystal's structure and ground state.", "In our tests on oxides, the gap in r²SCAN with a U missed measured ones by 0.5 eV on average, and was about as often too wide as too narrow.", "With spin–orbit coupling a gap in r²SCAN+U is usually too narrow, so it needn't be nearer the real one than the gap without.", "r²SCAN+U can choose the wrong magnetic order, or give one to a crystal that really has none."], "caution": "Some of these results are doubtful; see the notes after them.", "values": {"curie_temperature_K": null, "mean_field_temperature_K": 9.7, "curie_weiss_temperature_K": 9.7, "model_keeps_the_order": false, "magnon_bandwidth_meV": null, "mean_spins_with_what_they_induce_μB": {"Cr": 3.0}, "chief_couplings": [{"pair": "Cr–Cr", "distance_Å": 5.1, "neighbours": 6, "J_meV": 0.42}, {"pair": "Cr–Cr", "distance_Å": 5.68, "neighbours": 6, "J_meV": 0.04}, {"pair": "Cr–Cr", "distance_Å": 7.64, "neighbours": 6, "J_meV": -0.04}]}, "structure": {"cell": {"a": 5.1, "c": 9.722}, "sites": [["Y", "2b", 0, 0, 0], ["Cr", "2c", "1/3", "2/3", 0.25], ["W", "2d", "2/3", "1/3", 0.25], ["O", "12i", 0.0096, 0.3655, 0.6404]], "relaxed_in": "r²SCAN+U (U = 1 eV on Cr and 3 eV on W)", "starting_structure": "a calculated one from the Open Quantum Materials Database"}, "ground_state": {"method": "r²SCAN+U", "program": "dft", "energy_above_hull_meV_per_atom": 36, "magnetic_order": "ferromagnetic", "kind_of_order_is_decided_in_this_method": false}, "notes_on_the_results": {"notes": ["They are fitted to E = −Σ J e·e over pairs of unit vectors, so a positive J favours parallel spins. There are 3 couplings, out to 7.6 Å, which take in those of longer bonds. The fit misses the energies by 0.00 meV per spin, where those energies span 1.8 meV per spin.", "All of one atom's couplings add up to: Cr +2.51 meV.", "Cooled in UppASD, the model ends in a spiral or canted state, under 0.01 meV per spin below this order. That gain is 0.1% of the cooled state's energy. In that state the Cr–Cr pairs at 5.68 Å that are parallel in this order have a mean cosine of −0.99, and the Cr–Cr pairs at 7.64 Å that are parallel in this order have a mean cosine of −0.99.", "In a classical Monte Carlo (UppASD) the cooled state orders at 4.8 K, against 9.7 K in mean field. Since that state isn't the collinear order that was calculated, only the mean-field figure, which is nearly the same for both, is given as a value. In one direction its order has next to no stiffness, since its layers or chains are hardly coupled or since couplings cancel, and a lone layer or chain of such spins never quite orders. So the Monte Carlo's figure is only an estimate: the temperature at which the order spreads across the finite sample that was simulated, or across one of its layers. Whether and where the real crystal orders would depend on its anisotropy and on quantum fluctuations, which are left out.", "The remaining notes are on the crystal's structure and ground state.", "The crystal lies 36 meV per atom above another structure of this formula, one from OQMD in space group Pna2_1.", "The magnetic order is undecided, since the lowest states are too close to rank with confidence.", "The gap depends on the order: in r²SCAN+U and on the same k-points, another state, with opposed spins and no net moment, has a gap that is 0.13 eV wider."]}, "run_times": {"this_property": ["r²SCAN+U single point, 2 runs (18 atoms, 48 k-points, spin-polarised): 13 to 18 s each on 4 vCPUs (AMD EPYC).", "r²SCAN+U single point, 8 runs (36 atoms, spin-polarised): from 11 s (48 k-points) to 19 s (24 k-points) on 16 vCPUs (AMD EPYC), summing to 1.8 min.", "UppASD, classical Heisenberg Monte Carlo temperature scan with the model's ground state and spin waves (2 spins and 18 couplings per cell, supercells of some thousands of spins): 73 s on 16 vCPUs (Intel Xeon).", "Together these used 50 vCPU-minutes."]}}